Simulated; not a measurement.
{"formula": "MnFeSi2O6", "space_group": "C2/c", "property": "phonon spectrum", "method": {"name": "harmonic phonons by finite displacements in r²SCAN+U", "program": "The DFT code for the forces and phonopy 4.13 for the interpolation, with our own scripts for the force constants and sums", "known_error": "In our tests of r²SCAN on magnetic insulators, mostly with a U, the highest optical frequency at Γ, without any longitudinal shift, was typically 1% from the measured one and at worst 35% (17 crystals), and the entropy, which lacks the spins' part, up to 22% too low (4)."}, "notes": ["The force constants are from frozen waves at 6 distinct wavevectors, on a superlattice that is at least 10 Å across.", "The LO–TO splitting is from Born charges and ε∞ found by perturbation theory with PBEsol+U, on the crystal as relaxed in PBEsol+U, with a U of 3.5 eV on Fe and 3.9 eV on Mn, so the longitudinal modes and the highest frequency are less sure than the rest.", "The optical frequencies at Γ are without the shift of the longitudinal modes.", "The sums over the modes are given whether or not the crystal survives to each temperature, and leave out anharmonicity, thermal expansion and the spins' part.", "An instability between the calculated wavevectors could be missed, as could a weak one to a uniform strain.", "The Debye temperature is that of a Debye spectrum with the same mean frequency, and can lie far from the usual one, which rests on the sound waves.", "The dispersion's lines are in the reciprocal axes of the conventional cell, and run from Γ up to the wave that doubles the primitive cell. A point with * is interpolated, which is least sure for the lowest branches, and can make a real mode imaginary. At ζ = 0 the longitudinal modes have their shift for that direction.", "Wavevectors q are in the reciprocal axes of the conventional cell.", "The remaining notes are on the crystal's structure and ground state.", "In our tests on oxides, the gap in r²SCAN with a U missed measured ones by 0.5 eV on average, and was about as often too wide as too narrow.", "r²SCAN+U can choose the wrong magnetic order, or give one to a crystal that really has none."], "caution": "Some of these results are doubtful; see the notes after them.", "values": {"has_imaginary_modes": null, "highest_frequency_cm-1": 1094, "optical_frequencies_at_gamma_cm-1": [96, 105, 106, 123, 126, 138, 141, 149, 150, 157, 171, 209, 209, 225, 236, 244, 255, 259, 264, 294, 294, 298, 299, 341, 349, 353, 356, 378, 397, 419, 423, 441, 466, 471, 488, 506, 515, 515, 524, 547, 550, 617, 649, 750, 762, 855, 858, 911, 949, 964, 965, 972, 978, 983, 1001, 1030, 1035], "highest_longitudinal_frequency_at_gamma_cm-1": 1094, "frequencies_at_zone_boundary_cm-1": {"q = (1, 0, 0)": [20, 91, 105, 105, 115, 125, 132, 133, 133, 141, 146, 163, 182, 183, 192, 192, 215, 220, 253, 264, 266, 269, 283, 288, 289, 322, 350, 351, 354, 354, 399, 410, 413, 423, 449, 451, 473, 485, 491, 505, 520, 545, 545, 547, 632, 651, 751, 761, 876, 889, 912, 943, 957, 960, 964, 976, 980, 1029, 1059, 1086], "q = (1/2, 1/2, 0)": [66, 72, 75, 85, 103, 113, 126, 133, 142, 151, 153, 165, 170, 173, 186, 209, 218, 229, 242, 256, 265, 272, 292, 295, 298, 310, 336, 348, 360, 369, 384, 394, 414, 435, 457, 462, 466, 482, 506, 508, 520, 529, 551, 553, 627, 650, 756, 757, 867, 868, 931, 949, 962, 964, 975, 976, 990, 1018, 1039, 1090], "q = (1/2, 1/2, 1/2)": [76, 85, 108, 112, 129, 130, 131, 136, 147, 161, 169, 188, 188, 193, 203, 209, 228, 231, 240, 259, 272, 277, 289, 292, 306, 306, 315, 323, 366, 383, 385, 395, 410, 427, 430, 441, 474, 495, 504, 525, 531, 538, 545, 561, 667, 672, 688, 693, 883, 888, 910, 917, 952, 953, 986, 999, 1035, 1036, 1054, 1055], "q = (0, 0, 1/2)": [83, 83, 93, 93, 113, 113, 132, 132, 169, 169, 179, 179, 191, 191, 206, 206, 233, 233, 251, 251, 265, 265, 291, 291, 309, 309, 320, 320, 371, 371, 393, 393, 417, 417, 426, 426, 490, 490, 527, 527, 528, 528, 563, 563, 668, 668, 691, 691, 890, 890, 904, 904, 960, 960, 984, 984, 1031, 1031, 1067, 1067], "q = (1, 0, 1/2)": [102, 102, 120, 120, 123, 123, 131, 131, 155, 155, 170, 170, 197, 197, 200, 200, 232, 232, 256, 256, 279, 279, 288, 288, 303, 303, 315, 315, 371, 371, 389, 389, 417, 417, 452, 452, 480, 480, 499, 499, 532, 532, 559, 559, 663, 663, 695, 695, 886, 886, 907, 907, 968, 968, 991, 991, 1035, 1035, 1048, 1048]}, "dispersion_cm-1": {"(ζ, 0, 0)": {"ζ = 0": [0, 0, 0, 96, 105, 106, 123, 126, 139, 141, 149, 150, 157, 171, 209, 213, 236, 244, 252, 255, 259, 267, 294, 298, 299, 318, 341, 353, 356, 360, 378, 397, 419, 423, 441, 466, 472, 488, 506, 515, 515, 524, 548, 550, 635, 649, 750, 762, 855, 858, 949, 949, 964, 972, 975, 983, 1001, 1030, 1035, 1064], "ζ = 1/2*": [48, 63, 81, 107, 109, 112, 119, 124, 140, 144, 146, 153, 167, 186, 192, 217, 218, 231, 235, 253, 267, 275, 283, 296, 309, 323, 332, 347, 354, 372, 388, 401, 411, 430, 449, 461, 472, 477, 504, 512, 513, 529, 549, 553, 636, 649, 751, 762, 864, 871, 930, 953, 958, 966, 976, 980, 982, 1028, 1051, 1076], "ζ = 1": [20, 91, 105, 105, 115, 125, 132, 133, 133, 141, 146, 163, 182, 183, 192, 192, 215, 220, 253, 264, 266, 269, 283, 288, 289, 322, 350, 351, 354, 354, 399, 410, 413, 423, 449, 451, 473, 485, 491, 505, 520, 545, 545, 547, 632, 651, 751, 761, 876, 889, 912, 943, 957, 960, 964, 976, 980, 1029, 1059, 1086]}, "(0, ζ, 0)": {"ζ = 0": [0, 0, 0, 96, 105, 106, 123, 126, 138, 141, 149, 157, 169, 176, 209, 209, 225, 236, 255, 259, 264, 275, 294, 294, 298, 303, 341, 349, 356, 361, 378, 397, 421, 423, 441, 471, 488, 491, 506, 515, 524, 537, 547, 550, 617, 649, 753, 762, 858, 882, 911, 949, 964, 965, 972, 978, 983, 1010, 1035, 1094], "ζ = 1/2*": [48, 70, 86, 97, 106, 117, 123, 127, 135, 139, 146, 163, 163, 187, 187, 213, 225, 227, 252, 260, 268, 276, 287, 289, 297, 305, 350, 351, 354, 359, 386, 393, 422, 422, 446, 470, 476, 483, 499, 510, 533, 533, 544, 547, 625, 651, 757, 757, 866, 886, 911, 953, 955, 963, 967, 977, 982, 1032, 1033, 1092], "ζ = 1": [20, 91, 105, 105, 115, 125, 132, 133, 133, 141, 146, 163, 182, 183, 192, 192, 215, 220, 253, 264, 266, 269, 283, 288, 289, 322, 350, 351, 354, 354, 399, 410, 413, 423, 449, 451, 473, 485, 491, 505, 520, 545, 545, 547, 632, 651, 751, 761, 876, 889, 912, 943, 957, 960, 964, 976, 980, 1029, 1059, 1086]}, "(0, 0, ζ)": {"ζ = 0": [0, 0, 0, 99, 105, 106, 123, 126, 139, 141, 149, 150, 157, 171, 209, 210, 225, 236, 244, 255, 259, 267, 294, 297, 298, 299, 341, 351, 353, 356, 378, 406, 419, 423, 441, 466, 488, 506, 515, 515, 515, 524, 550, 599, 620, 649, 750, 762, 855, 858, 916, 949, 964, 966, 972, 983, 1001, 1030, 1035, 1083], "ζ = 1/4*": [53, 61, 94, 103, 117, 125, 128, 139, 149, 155, 171, 171, 172, 174, 201, 205, 211, 229, 233, 253, 266, 270, 273, 287, 304, 320, 336, 337, 348, 383, 386, 402, 408, 417, 445, 461, 493, 495, 505, 520, 520, 538, 540, 590, 630, 656, 719, 740, 871, 874, 907, 938, 952, 965, 977, 993, 1009, 1037, 1042, 1080], "ζ = 1/2": [83, 83, 93, 93, 113, 113, 132, 132, 169, 169, 179, 179, 191, 191, 206, 206, 233, 233, 251, 251, 265, 265, 291, 291, 309, 309, 320, 320, 371, 371, 393, 393, 417, 417, 426, 426, 490, 490, 527, 527, 528, 528, 563, 563, 668, 668, 691, 691, 890, 890, 904, 904, 960, 960, 984, 984, 1031, 1031, 1067, 1067]}}, "density_of_states": {"bin_width_cm-1": 100, "percent_of_modes": [5, 19, 17, 12, 11, 10, 4, 3, 3, 10, 7]}, "mean_frequency_cm-1": 457, "mean_frequency_by_element_cm-1": {"Mn": 188, "Fe": 197, "Si": 585, "O": 502}, "debye_temperature_of_the_mean_frequency_K": 876, "widest_gap_cm-1": 93, "branch_groups": [{"branches": 44, "range_cm-1": [0, 602], "kinetic_energy_percent": {"O": 59, "Si": 14, "Mn": 14, "Fe": 14}}, {"branches": 4, "range_cm-1": [617, 762], "kinetic_energy_percent": {"Si": 53, "O": 46}}, {"branches": 12, "range_cm-1": [855, 1094], "kinetic_energy_percent": {"O": 70, "Si": 30}}], "zero_point_energy_meV_per_atom": 84.9, "vibrational_free_energy_meV_per_atom": {"50 K": 85, "100 K": 84, "200 K": 76, "298 K": 62, "600 K": -14, "1000 K": -167}, "vibrational_entropy_J_per_K_mol_atoms": {"50 K": 1.0, "100 K": 4.0, "200 K": 10.8, "298 K": 16.8, "600 K": 30.5, "1000 K": 42.3}, "isochoric_heat_capacity_J_per_K_mol_atoms": {"50 K": 2.4, "100 K": 6.8, "200 K": 13.1, "298 K": 16.9, "600 K": 22.0, "1000 K": 23.7}, "isochoric_specific_heat_at_298_K_J_per_g_K": 0.642, "mean_on_site_force_constant_N_per_m": {"Mn": 141, "Fe": 182, "Si": 723, "O": 319}, "rms_displacement_along_one_axis_at_298_K_Å": null, "rms_displacement_along_one_axis_at_0_K_Å": null, "rms_displacement_by_axis_at_298_K_Å": null}, "structure": {"cell": {"a": 9.852, "b": 9.311, "c": 5.318, "beta": 109.41}, "sites": [["Mn", "4e", 0, 0.1013, 0.25], ["Fe", "4e", 0, 0.7487, 0.25], ["Si", "8f", 0.1992, 0.4157, 0.2313], ["O", "8f", 0.1213, 0.2646, 0.1258], ["O", "8f", 0.1261, 0.0875, 0.6613], ["O", "8f", 0.1464, 0.5265, 0.9754]], "relaxed_in": "r²SCAN+U (U = 1.7 eV on Mn and 2.5 eV on Fe)", "starting_structure": "a calculated one from the Alexandria database"}, "ground_state": {"method": "r²SCAN+U", "program": "dft", "energy_above_hull_meV_per_atom": 3, "magnetic_order": "antiferromagnetic"}, "notes_on_the_results": {"notes": ["The zone's boundary is listed only where a wave doubles the cell. The softest mode there has 60% of its kinetic energy on O, 18% on Fe and 15% on Si. O moves furthest.", "A mode at Γ or on the zone's boundary is too soft, beside the calculation's noise, to be sure of its frequency or that it's real, so the displacements are unsettled and may be far off, and the sums at 50 to 200 K are less sure than the rest.", "The forces are those of its calculated antiferromagnetic order at 0 K.", "The remaining notes are on the crystal's structure and ground state.", "The crystal's relaxation moved far from the starting structure."]}, "run_times": {"this_property": ["r²SCAN+U single point, 139 runs (spin-polarised): from 22 s (20 atoms, 96 k-points) to 1.8 min (40 atoms, 48 k-points) on 16 vCPUs, summing to 2.3 h.", "PBEsol+U single point, 4 runs (20 atoms, spin-polarised): from 11 s (24 k-points, light settings) to 18 s (40 k-points) on 4 vCPUs (AMD EPYC), summing to 56 s.", "PBEsol+U single point (20 atoms, 168 k-points, spin-polarised): 21 s on 16 vCPUs (AMD EPYC).", "PBEsol+U search for the lowest filling of the orbitals, 2 runs (20 atoms, 12 k-points, spin-polarised, light settings): 13 to 28 s each on 4 vCPUs (AMD EPYC).", "PBEsol+U relaxation (20 atoms, 40 k-points, spin-polarised, 6 steps): 23 s on 16 vCPUs (Intel Xeon).", "PBEsol+U single point with band energies, 2 runs (20 atoms, 168 k-points, spin-polarised): 22 s (bands at 10 k-points) and 38 s (bands at 105 k-points) on 16 vCPUs (AMD EPYC).", "PBEsol+U DFPT permittivity and Born charges with their ground state (20 atoms, 75 k-points, further k-points of its own for the field's response, spin-polarised): 99 s on 16 vCPUs (Intel Xeon).", "phonopy, phonon spectrum and thermal properties from given force constants (20 atoms): 14 s on 4 vCPUs (Intel Xeon).", "phonopy, phonon density of states from given force constants (20 atoms): 5 s on 4 vCPUs (Intel Xeon).", "phonopy, phonon dispersion from given force constants (20 atoms): 2 s on 4 vCPUs (Intel Xeon).", "Together these used 38 vCPU-hours."]}}